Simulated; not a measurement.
{"series": "Permittivity and gap: rutile TiO₂ with 1 Y for Ti and 1 M for Ti in 8 formula units, in the lowest arrangement found, stress-free", "what_changes": "M", "about": "These values are gathered from the members' own records, and the series may have further members that aren't given here. A pair of members is compared in the methods that have both. The methods disagree on it if two put it in opposite orders, each by more than any stated margin, and it's otherwise too close to tell if one is within that margin. Signs are counted likewise. A percentage is null where the mean size is within the margin. Agreement between methods doesn't show that they're right.", "quantities": [{"quantity": "1000 over the mean static permittivity", "methods_and_checks": ["DFT in VASP at 0 K, in small ordered cells, from structures that the learned potential PET-MAD proposed. Each functional has its own relaxations. A ferroelectric cell's permittivity is that of one frozen domain. So a dopant or strain that makes it more polar can lower it here, and yet raise it at room temperature, by bringing the Curie point nearer. No such permittivity has a check against measurements. Of the checks against measurements that bear on such cells, r²SCAN+rVV10 passed 1 and missed 3, as the members' records say. It missed the check of changes with doping and alloying. A doped cell is one arrangement in one shape of cell, either of which can decide the sign of a change. Undoped rutile TiO₂ is much too soft here. Its permittivity in r²SCAN+rVV10 is about 270 along a and 440 along c, against a measured 90 and 167 at room temperature, and 115 and 251 at 4 K (Samara and Peercy). So it probably turns polar too readily with strain or dopants. In PBEsol even the stress-free crystal distorts, by its vibration at (½, ½, ¼), which the real one doesn't."], "members": [{"member": "P", "note": "As the cell repeats, its added Y and P atoms form endless rows of sites under 4.7 Å apart. By formal charges, its ions' shifts give a polarisation in µC/cm² of 32.8 in r²SCAN+rVV10, 33.1 in PBEsol and 33.2 in the LDA. Its own record lists a doubt.", "r²SCAN+rVV10": 22.3, "PBEsol": 21.3, "LDA": 22.9}, {"member": "Sb", "note": "As the cell repeats, its added Sb and Y atoms form endless sheets of sites under 4.7 Å apart. By formal charges, its ions' shifts give a polarisation in µC/cm² of 0 in r²SCAN+rVV10, 0 in PBEsol and 4.7 in the LDA. Its own record lists a doubt.", "r²SCAN+rVV10": 9.6, "PBEsol": 9.7, "LDA": 13.3}, {"member": "Ta", "note": "As the cell repeats, its added Y and Ta atoms form endless rows of sites under 4.7 Å apart. By formal charges, its ions' shifts give a polarisation in µC/cm² of 4.2 in r²SCAN+rVV10, 5.6 in PBEsol and 3.2 in the LDA. Its own record lists a doubt.", "r²SCAN+rVV10": 6.1, "PBEsol": 5.2, "LDA": 8.9}, {"member": "V", "note": "As the cell repeats, its added Y and V atoms form endless rows of sites under 4.7 Å apart. By formal charges, its ions' shifts give a polarisation in µC/cm² of 9.9 in r²SCAN+rVV10, 10.9 in PBEsol and 10.6 in the LDA. Its own record lists a doubt.", "r²SCAN+rVV10": 16.0, "PBEsol": 15.6, "LDA": 14.0}], "agreement": {"margin": 0.4, "all methods": {"on_each_member's_sign": {"agree": 4, "disagree": 0}, "on_each_pair's_order": {"agree": 6, "disagree": 0}}, "PBEsol against r²SCAN+rVV10": {"on_each_member's_sign": {"agree": 4, "disagree": 0}, "on_each_pair's_order": {"agree": 6, "disagree": 0}, "mean_difference": -0.55, "mean_absolute_difference_as_percent_of_the_mean_size": 4.4, "mean_absolute_difference_in_changes_between_members_as_percent_of_their_mean_size": 6.9}, "LDA against r²SCAN+rVV10": {"on_each_member's_sign": {"agree": 4, "disagree": 0}, "on_each_pair's_order": {"agree": 6, "disagree": 0}, "mean_difference": 1.27, "mean_absolute_difference_as_percent_of_the_mean_size": 16.9, "mean_absolute_difference_in_changes_between_members_as_percent_of_their_mean_size": 35.1}}}, {"quantity": "the permittivity between fields of ±1 MV/cm along the most polarisable axis", "methods_and_checks": ["DFT in VASP at 0 K, in small ordered cells, from structures that the learned potential PET-MAD proposed. Each functional has its own relaxations. Of the checks against measurements that bear on such cells, r²SCAN+rVV10 passed none and missed 1, as the members' records say. A doped cell is one arrangement in one shape of cell, either of which can decide the sign of a change."], "members": [{"member": "P", "note": "As the cell repeats, its added Y and P atoms form endless rows of sites under 4.7 Å apart. Its own record lists a doubt.", "r²SCAN+rVV10": 50.2, "PBEsol": 52.2, "LDA": 49.3}, {"member": "Sb", "note": "As the cell repeats, its added Sb and Y atoms form endless sheets of sites under 4.7 Å apart. Its own record lists a doubt.", "r²SCAN+rVV10": 131.0, "PBEsol": 151.0, "LDA": 126.0}, {"member": "Ta", "note": "As the cell repeats, its added Y and Ta atoms form endless rows of sites under 4.7 Å apart. Its own record lists a doubt.", "r²SCAN+rVV10": 127.0, "PBEsol": 129.0, "LDA": 109.0}, {"member": "V", "note": "As the cell repeats, its added Y and V atoms form endless rows of sites under 4.7 Å apart. Its own record lists a doubt.", "r²SCAN+rVV10": 75.5, "PBEsol": 80.7, "LDA": 89.4}], "agreement": {"margin": 3.8, "all methods": {"on_each_member's_sign": {"agree": 4, "disagree": 0}, "on_each_pair's_order": {"agree": 6, "disagree": 0}}, "PBEsol against r²SCAN+rVV10": {"on_each_member's_sign": {"agree": 4, "disagree": 0}, "on_each_pair's_order": {"agree": 6, "disagree": 0}, "mean_difference": 7.3, "mean_absolute_difference_as_percent_of_the_mean_size": 7.6, "mean_absolute_difference_in_changes_between_members_as_percent_of_their_mean_size": 19.5}, "LDA against r²SCAN+rVV10": {"on_each_member's_sign": {"agree": 4, "disagree": 0}, "on_each_pair's_order": {"agree": 6, "disagree": 0}, "mean_difference": -2.5, "mean_absolute_difference_as_percent_of_the_mean_size": 9.9, "mean_absolute_difference_in_changes_between_members_as_percent_of_their_mean_size": 34.0}}}, {"quantity": "the gap, in eV", "methods_and_checks": ["DFT in VASP at 0 K, in small ordered cells, from structures that the learned potential PET-MAD proposed. Each functional has its own relaxations, but for the hybrids and any G₀W₀, which are on the r²SCAN+rVV10 structures. Of the checks against measurements that bear on such cells, HSE06 passed 1 and missed none, as the members' records say. A doped cell is one arrangement in one shape of cell, either of which can decide the sign of a change."], "members": [{"member": "P", "note": "As the cell repeats, its added Y and P atoms form endless rows of sites under 4.7 Å apart. Its own record lists a doubt.", "r²SCAN+rVV10": 2.71, "PBEsol": 2.35, "LDA": 2.29, "HSE06": 3.92, "dielectric-dependent hybrid": 3.91}, {"member": "Sb", "note": "As the cell repeats, its added Sb and Y atoms form endless sheets of sites under 4.7 Å apart. Its own record lists a doubt.", "r²SCAN+rVV10": 2.56, "PBEsol": 2.13, "LDA": 2.08, "HSE06": 3.76, "dielectric-dependent hybrid": 3.65}, {"member": "Ta", "note": "As the cell repeats, its added Y and Ta atoms form endless rows of sites under 4.7 Å apart. Its own record lists a doubt.", "r²SCAN+rVV10": 2.42, "PBEsol": 2.09, "LDA": 2.02, "HSE06": 3.61, "dielectric-dependent hybrid": 3.43}, {"member": "V", "note": "As the cell repeats, its added Y and V atoms form endless rows of sites under 4.7 Å apart. Its own record lists a doubt.", "r²SCAN+rVV10": 2.25, "PBEsol": 1.94, "LDA": 1.83, "HSE06": 3.4, "dielectric-dependent hybrid": 3.28}], "agreement": {"margin": 0.02, "all methods": {"on_each_member's_sign": {"agree": 4, "disagree": 0}, "on_each_pair's_order": {"agree": 6, "disagree": 0}}, "PBEsol against r²SCAN+rVV10": {"on_each_member's_sign": {"agree": 4, "disagree": 0}, "on_each_pair's_order": {"agree": 6, "disagree": 0}, "mean_difference": -0.358, "mean_absolute_difference_as_percent_of_the_mean_size": 14.4, "mean_absolute_difference_in_changes_between_members_as_percent_of_their_mean_size": 25.7}, "LDA against r²SCAN+rVV10": {"on_each_member's_sign": {"agree": 4, "disagree": 0}, "on_each_pair's_order": {"agree": 6, "disagree": 0}, "mean_difference": -0.43, "mean_absolute_difference_as_percent_of_the_mean_size": 17.3, "mean_absolute_difference_in_changes_between_members_as_percent_of_their_mean_size": 15.8}, "HSE06 against r²SCAN+rVV10": {"on_each_member's_sign": {"agree": 4, "disagree": 0}, "on_each_pair's_order": {"agree": 6, "disagree": 0}, "mean_difference": 1.19, "mean_absolute_difference_as_percent_of_the_mean_size": 47.8, "mean_absolute_difference_in_changes_between_members_as_percent_of_their_mean_size": 12.5}, "dielectric-dependent hybrid against r²SCAN+rVV10": {"on_each_member's_sign": {"agree": 4, "disagree": 0}, "on_each_pair's_order": {"agree": 6, "disagree": 0}, "mean_difference": 1.08, "mean_absolute_difference_as_percent_of_the_mean_size": 43.6, "mean_absolute_difference_in_changes_between_members_as_percent_of_their_mean_size": 41.4}}}]}